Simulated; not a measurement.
{"formula": "Y3Mg3CuGe2", "space_group": "P-62m", "property": "relaxed structure and formation energy", "method": {"name": "r²SCAN", "program": "dft", "known_error": "On alloys and other crystals with few anions or none in our tests, it missed measured formation enthalpies by 0.05 eV per atom and volumes by 1.5% on average. Its competing phases and elements may have used one too. Put on one zero, their energies agreed within 0.13 meV per atom in nine of ten, but about one magnetic run in fifty ended in another state."}, "notes": ["A learned potential took the relaxation's first steps, and DFT finished it. No distortion of lower symmetry was looked for, except any that an order of spins or orbitals brings, so the crystal may be unstable against one.", "The hull is built from a list of measured and predicted phases of these elements, in the same method. Most of those were relaxed by a learned potential and then loosely by DFT, which in a few left the potential's cell as it was.", "In our tests the cohesive energies of 22 transition metals missed by 0.4 eV per atom on average, and a compound carries its elements' errors in proportion.", "Our list of phases has no other structure of this formula, so none was compared."], "caution": "Some of these results are doubtful; see the notes after them.", "structure": {"cell": {"a": 7.219, "c": 4.284}, "sites": [["Y", "3f", 0.4137, 0, 0], ["Mg", "3g", 0.7594, 0, 0.5], ["Cu", "1a", 0, 0, 0], ["Ge", "2d", "1/3", "2/3", 0.5]], "relaxed_in": "r²SCAN", "before_relaxation": {"source": "a guess, made by putting other elements into another crystal's structure, and relaxing or resizing it with learned potentials", "space_group": "P-62m", "cell": {"a": 7.245, "c": 4.281}, "sites": [["Y", "3f", 0.4138, 0, 0], ["Mg", "3g", 0.7622, 0, 0.5], ["Cu", "1a", 0, 0, 0], ["Ge", "2d", "1/3", "2/3", 0.5]]}}, "values": {"formation_energy_eV_per_atom": -0.646, "energy_above_hull_meV_per_atom": 0, "cohesive_energy_eV_per_atom": 3.88, "band_gap_eV": 0.0, "states_at_fermi_level_per_eV_per_atom": 0.2, "unenhanced_sommerfeld_coefficient_mJ_per_K2_per_mol_of_atoms": 0.48, "density_g_per_cm3": 4.71, "volume_Å3_per_atom": 21.48, "magnetic_order": "none", "dimensions_of_bonding": 3, "is_polar": false, "nearest_neighbours_Å": {"Mg–Cu": 2.76, "Mg–Ge": 2.8, "Y–Cu": 2.99}, "neighbours": {"Y": "1 Cu at 2.99 Å, 4 Ge at 3.05 Å and 6 Mg (2 at 3.29 and 4 at 3.37 Å)", "Mg": "2 Cu at 2.76 Å, 2 Ge at 2.80 Å, 2 Mg at 3.01 Å and 6 Y (2 at 3.29 and 4 at 3.37 Å)", "Cu": "6 Mg at 2.76 Å and 3 Y at 2.99 Å", "Ge": "3 Mg at 2.80 Å and 6 Y at 3.05 Å"}, "shortest_distances_of_other_pairs_Å": {"Y–Y": 3.77}, "lowest_mixture_of_other_formulas": [{"formula": "YMgGe", "space_group": "I4/mmm", "share_of_atoms": 0.349, "formation_energy_eV_per_atom": -0.754, "structure_is_by_analogy": true}, {"formula": "Y5Mg16Cu5", "space_group": "Cmcm", "share_of_atoms": 0.333, "formation_energy_eV_per_atom": -0.143, "structure_is_from": "the Materials Project"}, {"formula": "Y4Ge3", "space_group": "I-43d", "share_of_atoms": 0.247, "formation_energy_eV_per_atom": -1.013, "structure_is_by_analogy": true}, {"formula": "YMgCu4", "space_group": "F-43m", "share_of_atoms": 0.07, "formation_energy_eV_per_atom": -0.224, "structure_is_from": "the Materials Project"}], "energy_above_that_mixture_meV_per_atom": -69}, "notes_on_the_results": {"notes": ["The states at the Fermi level are averaged over about 0.1 eV. Its bands overlap so little that this average may be what gives it most of them, so they and the Sommerfeld coefficient are only rough.", "The formation energy is relative to hcp Y (ferromagnetic in r²SCAN, unlike the real metal; the moments lower it by about 40 meV per atom), hcp Mg, fcc Cu and diamond Ge.", "The relaxed crystal is itself among the listed phases, one built by analogy with a form of Y₃Mg₃CuGa₂.", "No lower state came from starting with parallel spins.", "It has no gap, as the valence and conduction bands overlap, by at least 0.15 eV."]}, "run_times": {"relaxation_and_ground_state": ["The learned potential PET-MAD, first guess at the structure, which DFT may not use (9 atoms): 8 s on 4 vCPUs (AMD EPYC).", "r²SCAN single point, 5 runs (9 atoms): from 11 s (200 k-points, light settings) to 24 s (200 k-points, spin-polarised, light settings) on 4 vCPUs (AMD EPYC), summing to 99 s.", "r²SCAN relaxation (9 atoms, 225 k-points, 5 steps): 26 s on 4 vCPUs (AMD EPYC).", "r²SCAN single point with band energies, 2 runs (9 atoms, 324 k-points): 13 s (bands at 116 k-points) and 18 s (bands at 322 k-points) on 16 vCPUs (AMD EPYC).", "r²SCAN single point with band energies, 2 runs (9 atoms, 324 k-points): 23 s (bands at 38 k-points) and 27 s (bands at 21 k-points) on 4 vCPUs (AMD EPYC).", "Together these used 20 vCPU-minutes."]}}